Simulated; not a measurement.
{"formula": "Ag2Sb3Te3Se2", "space_group": "I4/mmm", "property": "optical response and colour of a metal", "method": {"name": "r²SCAN+rVV10", "program": "dft", "known_error": "In our tests on 21 metals, its reflectance near 633 nm missed the measured one by 4 percentage points in the median, but by 19 to 28 in copper, TiN and AuAl₂, and in an earlier test by 38 in VN."}, "notes": ["The spectrum is that of independent particles, without local fields or spin–orbit coupling. The free electrons' damping isn't calculated, but taken as 0.1 eV. The transitions between bands are smeared by 0.1 eV, and their lifetimes, which would smooth peaks and dips, are left out.", "r²SCAN+rVV10 puts the filled d bands of Ag too high, so any transitions from them begin too low, in a true metal by some tenths of an eV.", "The lowest plasmon is taken as the first energy at which ε₁ rises through zero with an ε₂ under 2, or under 5 if that zero is sharp. The strongest peak of energy loss can lie far higher."], "structure": {"cell": {"a": 4.392, "c": 29.885}, "sites": [["Ag", "4d", 0, 0.5, 0.25], ["Sb", "2a", 0, 0, 0], ["Sb", "4e", 0, 0, 0.3885], ["Te", "2b", 0, 0, 0.5], ["Te", "4e", 0, 0, 0.105], ["Se", "4e", 0, 0, 0.3015]], "relaxed_in": "r²SCAN+rVV10", "starting_structure": "a calculated one from the Alexandria database"}, "values": {"unscreened_plasma_energy_of_free_electrons_eV": 4.62, "least_unscreened_plasma_energy_over_polarisations_eV": 0.93, "polarisation_of_plasmon_and_onset": "across c", "lowest_plasmon_eV": 4.68, "interband_onset_eV": null, "width_of_clear_window_above_plasmon_eV": 0.0, "reflectance_percent": {"450 nm": 67, "550 nm": 68, "633 nm": 67, "650 nm": 67}, "permittivity_at_633_nm": {"ε1": -4.1, "ε2": 15}, "dip_in_reflectance": {"wavelength_nm": 420, "reflectance_percent": 66}, "interband_ε2": {"0.5 eV": 48, "0.75 eV": 28, "1 eV": 22, "1.25 eV": 20, "1.5 eV": 17, "2 eV": 15, "3 eV": 16, "5 eV": 3.0}, "plasmonic_quality_−ε1/ε2_at_633_nm": 0.27, "colour_CIELAB": {"L*": 86, "a*": 0, "b*": 0, "C*": 0}, "sunlight_absorbed_by_an_opaque_piece_percent": 31, "daylight_through_a_10_nm_film_percent": 23, "width_of_hyperbolic_range_eV": 1.39, "absorption_of_a_small_sphere_in_water_um2_per_um3": {"400 to 700 nm": 15, "700 to 1350 nm": 2.9}, "mean_interband_ε2_from_800_to_2500_nm": 25}, "ground_state": {"method": "r²SCAN+rVV10", "program": "dft", "energy_above_hull_meV_per_atom": 93, "magnetic_order": "none"}, "notes_on_the_results": {"notes": ["A reflectance is a flat surface's at normal incidence, and the colour is that of its mirror reflection in daylight. They and ε are means over polarisations. The film is free-standing, and the sunlight is AM1.5G. The sphere is far smaller than the wavelength, and a value for a range is a mean over photon energy. The dip is the lowest clear local minimum from 390 to 750 nm, and its place is only rough.", "The crystal is so anisotropic that the film is calculated from the whole tensor of ε, and not from its mean. The film's value is the daylight that passes through flat grains which are much wider than the wavelength, averaged over all their orientations, for unpolarised light that falls face on. A single crystal 10 nm thick would pass 21 to 31%, depending on its orientation. A film whose grains are far smaller than its thickness would pass 23%, by Bruggeman's effective medium. We haven't tested either model of the grains against a measured film, and grains of a size between them can give a value outside both.", "The free electrons' plasma energy is 4.62 eV (5.6 across c and 0.9 along c). The plasmon is given for light polarised across c, where the crystal conducts best. With the transitions between bands, the lowest plasmon lies at 4.68 eV, where that polarisation's ε₁ rises through zero and ε₂, with the free electrons' part, is 1.9. By axis, the lowest plasmons are: 4.68 eV across c and none under 8 eV (a zero at 6.21 eV is too damped) along c.", "Up to 8 eV, the mean ε₂ of the transitions between bands has a local peak of 6.3 at 6.8 eV. For light polarised across c, the ε₂ of the transitions between bands is already over 1 at 0.3 eV, the lowest energy that is looked at, so no onset is given. It is over 1 at the plasmon, so no clear window, in which it would stay under 1, opens there.", "At 633 nm, by axis, ε is −17 + 14i across c and 21 + 19i along c. Depending on the polarisation, it reflects 76% across c and 49% along c, a contrast of 27 points.", "Between 0.5 and 5 eV, a small sphere of it in water absorbs with its most prominent peak at 4.00 eV, where its cross-section for each volume is 131 μm² per μm³ and ε is −2.8 + 2.3i for the polarisation that absorbs most. The sphere's plasmon needs ε₁ near −3.5 and a small ε₂.", "From 0.65 eV to 2.04 eV the crystal is hyperbolic: ε₁ is negative for one polarisation and positive for another, and in both larger in size than ε₂. The loss matters least at 0.73 eV, where ε is −80 + 45i across c and 15 + 8.8i along c. Its lower end is set by the positive ε₁, and just beyond it ε is 11 + 11i along c. Its upper end is set by the positive ε₁, and just beyond it ε is 21 + 21i along c."]}, "run_times": {"this_property": ["r²SCAN+rVV10 single point with independent-particle optics (10 atoms, 200 k-points, 162 bands, k·p interpolation between the k-points): 1.8 min on 4 vCPUs (AMD EPYC)."]}}